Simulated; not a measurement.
{"formula": "ScF3", "space_group": "Pm-3m", "property": "the elastic constants, and the bulk, shear and Young's moduli, in HSE06+D3", "method": {"name": "small strains in HSE06, starting from the crystal as relaxed in HSE06+D3", "program": "dft", "run_in": "HSE06+D3", "as_run": ["The DFT code strained the relaxed crystal in HSE06+D3. Its stresses are corrected for a coarse k-mesh by runs of r²SCAN+rVV10."], "in_general": "The crystal is relaxed in HSE06, with D3 dispersion if its ground state is in HSE06+D3 or has layers, chains or molecules, and strained slightly along each independent direction, in its magnetic order. Each cell's atoms are relaxed on a coarse k-mesh, and r²SCAN's change of stress on a fine one corrects for that, except in magnetic, correlated or nearly gapless insulators. The moduli are Hill's means at 0 K. The DFT code relaxes the crystal and each strained cell's atoms, and gives the stresses. Our own scripts combine them and fit the constants."}, "notes": ["The DFT code strained the relaxed crystal in HSE06+D3. Its stresses are corrected for a coarse k-mesh by runs of r²SCAN+rVV10."], "caution": "Some of these results are doubtful; see the notes after them.", "values": {"bulk_modulus_in_HSE06+D3_in_GPa": 100, "shear_modulus_in_HSE06+D3_in_GPa": 44, "Young's_modulus_in_HSE06+D3_in_GPa": 116}, "structure": {"cell": {"a": 4.018}, "sites": [["Sc", "1a", 0, 0, 0], ["F", "3d", 0.5, 0, 0]], "relaxed_in": "HSE06+D3", "starting_structure": "a measured one from the Crystallography Open Database"}, "notes_on_the_results": {"notes": ["Elastic constants in GPa (atoms relaxed under strains of about 1%): C₁₁ = 262, C₁₂ = 18.8, C₄₄ = 18.8.", "A polycrystal, by Hill's mean: bulk modulus 99.9 GPa, shear modulus 44.2 GPa, Young's modulus 116 GPa, Poisson's ratio 0.31. The crystal is so anisotropic that the mean is only a rough guide, since Reuss's and Voigt's bounds put the shear modulus between 28.4 and 60.0 GPa.", "Held at the hybrid's lattice and not its own, and with its atoms relaxed, r²SCAN+rVV10 gives a bulk modulus of 102 GPa and a shear modulus of 44.2 GPa."]}, "run_times": {"this_calculation": ["r²SCAN+rVV10 relaxation in a fixed cell for the elastic constants, 3 runs (4 atoms, 7×7×7 k-mesh, 1 step): 3 to 6 s each on 4 vCPUs (Intel Xeon), summing to 15 s.", "HSE06+D3 relaxation in a fixed cell for the elastic constants, 2 runs (4 atoms, 54 k-points, 1 step): 7 to 9 s each on 16 vCPUs (Intel Xeon).", "r²SCAN+rVV10 single point for the elastic constants, 4 runs (4 atoms): from 2 s (54 k-points) to 4 s (7×7×7 k-mesh) on 4 vCPUs (Intel Xeon), summing to 12 s.", "Together these used 6.1 vCPU-minutes."]}}